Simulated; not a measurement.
{"formula": "HfTi5C6", "space_group": "C2/m", "property": "band gap", "method": {"name": "HSE06, without phonons or spin–orbit coupling", "program": "dft", "known_error": "In our tests HSE06 closed several narrow gaps, of up to 0.3 eV, and an optical one of 0.75 eV. A zero can also be false where the real crystal has a lower symmetry."}, "values": {"band_gap_eV": 0.0}, "structure": {"cell": {"a": 5.373, "b": 9.306, "c": 5.372, "beta": 109.47}, "sites": [["Hf", "2a", 0, 0, 0], ["Ti", "2d", 0, 0.5, 0.5], ["Ti", "4g", 0, 0.3335, 0], ["Ti", "4h", 0, 0.1675, 0.5], ["C", "4i", 0.2555, 0, 0.7462], ["C", "8j", 0.2451, 0.33, 0.7453]], "relaxed_in": "r²SCAN", "starting_structure": "a calculated one from the Alexandria database"}, "ground_state": {"method": "r²SCAN", "program": "dft", "energy_above_hull_meV_per_atom": 30, "band_gap_eV": 0.0, "band_gap_with_spin_orbit_eV": 0.0, "magnetic_order": "none"}, "run_times": {"this_property": ["HSE06 single point with band energies (12 atoms, 5×5×5 k-mesh, bands at 9 k-points): 2.5 min on 16 vCPUs (AMD EPYC)."]}}